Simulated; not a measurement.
{"formula": "NiPt2", "space_group": "Cmcm", "property": "plasma frequency and Fermi velocity", "method": {"name": "r²SCAN", "program": "The DFT code and BoltzTraP2 26.3.1", "known_error": "In our tests on 28 metals, its plasma frequencies missed the measured ones by 13% in the median and were mostly too high, most of all in the magnets Fe and FeSn, at 1.7 and 2.6 times the measured."}, "notes": ["BoltzTraP2 interpolated the bands from 2621 irreducible k-points. The sums over the Fermi surface are at 300 K, without spin–orbit coupling. The plasma frequency is Drude's, unscreened. All electrons are taken to have one mean free path λ, which isn't calculated. Correlations that make electrons heavier are left out.", "These are the figures of the magnetic order that is given, and can change much with that order.", "The remaining notes are on the crystal's structure and ground state.", "r²SCAN can give a metal moments that are too large, or that the real one lacks, and can choose the wrong order."], "caution": "The crystal's structure or ground state is in some doubt; see the notes after the results.", "structure": {"cell": {"a": 3.718, "b": 11.616, "c": 3.877}, "sites": [["Ni", "4c", 0, 0.0816, 0.25], ["Pt", "4c", 0, 0.4218, 0.25], ["Pt", "4c", 0, 0.7432, 0.25]], "relaxed_in": "r²SCAN", "starting_structure": "a calculated one from the Alexandria database"}, "values": {"plasma_frequency_eV": 5.15, "rms_fermi_velocity_1e5_m_per_s": 3.8, "resistivity_times_mean_free_path_1e-16_ohm_m2": 8.16, "lowest_plasma_frequency_eV": 4.37, "highest_plasma_frequency_eV": 5.61, "resistivity_times_mean_free_path_along_best_axis_1e-16_ohm_m2": 6.96, "resistivity_times_mean_free_path_along_worst_axis_1e-16_ohm_m2": 11.3, "spin_polarisation_of_current_percent": -1}, "ground_state": {"method": "r²SCAN", "program": "dft", "energy_above_hull_meV_per_atom": 28, "magnetic_order": "ferromagnetic"}, "notes_on_the_results": {"notes": ["The plasma frequency is 5.61 eV along a, 5.39 along c and 4.37 along b, with a root mean square of 5.15.", "The resistivity times λ is 6.96 × 10⁻¹⁶ Ω m² along a, 7.35 along c and 11.3 along b, with a harmonic mean of 8.16.", "The mean plasma frequency is 3.62 eV for the majority spin and 3.66 eV for the minority spin, which add in squares. In these sums the two spins have 0.25 and 0.73 states per eV and atom, with root-mean-square velocities of 5.30 and 3.12 × 10⁵ m/s. With one relaxation time, the current's spin polarisation is 1%, in favour of the minority spin.", "The remaining notes are on the crystal's structure and ground state.", "The crystal lies 28 meV per atom above another structure of this formula, one from Alexandria in space group I4/mmm."]}, "run_times": {"this_property": ["r²SCAN single point with band energies, 12 runs (6 atoms, 972 k-points, spin-polarised): from 17 s (bands at 156 k-points) to 28 s (bands at 518 k-points) on 16 vCPUs (AMD EPYC), summing to 4.0 min.", "BoltzTraP2, band interpolation and Boltzmann transport, 4 runs (6 atoms, 18 bands): from 22 s (156 irreducible k-points) to 71 s (2,621 irreducible k-points) on 4 vCPUs (Intel Xeon), summing to 2.6 min.", "Together these used 74 vCPU-minutes."]}}